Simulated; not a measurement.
{"material": "amorphous Ti₄₈La₃₂Nb₂₀ oxide", "family": "optical oxide films and glasses", "design": {"base": "Ti", "second": "Nb", "second_percent": 20, "third": "La", "third_percent": 32, "fourth": null, "fourth_percent": 0}, "nominal_atomic_percent": {"La": 10.88, "Nb": 6.8, "O": 65.99, "Ti": 16.33}, "method": "The learned potential PET-MAD-S 1.6 cooled 6 melts of about 102 atoms (starting temperature 3300 to 4100 K) at 72 to 91 K/ps, with its pressure corrected to DFT's, to 45% of their starting temperature, and then to 300 K in a few ps. r²SCAN+rVV10 then relaxed each glass's atoms and volume at 0 K. Springs kept the hot anions from pairing. So fast a quench leaves more disorder than a real glass has, and the composition may really crystallise or unmix. VASP then calculated the cells in r²SCAN+rVV10 at one k-point, without spin. A cell counts as relaxed if no force is over 0.15 eV/Å. A learned potential proposes how the ions follow a strain or a field, and directions in which it slides are pinned. That can leave one cell's modulus a fifth too high. The moduli are Voigt's averages, an upper bound. Neighbours are counted within 1.32 times the cation's usual distance to its three nearest anions, and their means are over the cations. The mean bond length averages each kind of bond's median. The formation energy is from the elements' crystals and molecules, whose runs had their own cutoff and k-meshes, with no correction. The electrons' responses are plain r²SCAN's. The spectrum is of independent electrons on a finer mesh, with the empty bands raised by HSE06's shift. Tauc's line is fitted where α is 30,000 to 200,000 per cm, and no gap is given where it ends well below the cells' lowest transitions. The index is at 633 nm, from ε∞ in a finite field, with that spectrum's dispersion.", "check_against_measurements": {"summary": "Against measurements on dense films and bulk glasses of oxides and oxynitrides, this method's mean error, and its root-mean-square error in a change, were: density 1% low and 5% (45 cases); Young's modulus 18% low and 21% (29 cases); index 1% high and 3% (34 cases); dielectric constant κ 3% low and 37% (76 cases); Tauc gap 13% low and 23% (31 cases, and 1 with no value). Over amorphous materials of all sorts, they were 1% high and 2% for 50 bond lengths, and 1% high and 13% for 53 coordination numbers. No formation energy or thermal conductivity was compared.", "properties": {"density": {"bar": "met", "least_change_taken_as_resolved": "12%"}, "Young's modulus": {"bar": "missed, with an error in a change of 21% (23% among films), against a bar of 11% and 64% for predicting no change", "least_change_taken_as_resolved": "26%"}, "refractive index": {"bar": "missed, with an error in a change of 4.1% among films, against a bar of 3.5% and 19% for predicting no change", "least_change_taken_as_resolved": "7%"}, "dielectric constant κ": {"bar": "missed, with an error in a change of 37% (45% among films), against a bar of 15% and 90% for predicting no change", "least_change_taken_as_resolved": "57%"}, "Tauc gap": {"bar": "missed, with an error in a change of 23%, against a bar of 9% and 39% for predicting no change", "least_change_taken_as_resolved": "26%"}, "mean bond length": {"bar": "missed, with an error in a change of 2.7% among films, against a bar of 2% and 22% for predicting no change", "least_change_taken_as_resolved": "4%"}, "mean coordination number": {"bar": "missed, with an error in a change of 13% (15% among films), against a bar of 10% and 69% for predicting no change", "least_change_taken_as_resolved": "17%"}}}, "known_limit": "In the comparison with measurements, five of nine films with much La or Zr had a calculated κ of 1.6 to 1.8 times the measured one, though two of LaLuO₃ had a third too little. So a rise in κ that comes from adding either may not be real.", "density_g_per_cm3": {"mean": 4.968, "standard_error": 0.043, "cells": 6}, "youngs_modulus_gpa": {"mean": 93.268, "standard_error": 4.367, "cells": 5}, "refractive_index": {"mean": 2.197, "standard_error": 0.014, "cells": 4}, "static_dielectric_constant": {"mean": 24.719, "standard_error": 1.39, "cells": 4}, "tauc_gap_ev": {"mean": 4.288, "standard_error": 0.037, "cells": 4}, "mean_coordination": {"mean": 6.213, "standard_error": 0.028, "cells": 6}, "mean_bond_length_angstrom": {"mean": 2.17, "standard_error": 0.005, "cells": 6}, "formation_energy_ev_per_atom": {"mean": -3.397, "standard_error": 0.004, "cells": 6}, "reuss_lower_bound_on_youngs_modulus_gpa": 83.27, "neighbours": {"La": {"O": {"number": 7.909, "median_distance_angstrom": 2.521}}, "Nb": {"O": {"number": 5.81, "median_distance_angstrom": 1.97}}, "O": {"La": {"number": 1.299, "median_distance_angstrom": 2.521}, "Nb": {"number": 0.607, "median_distance_angstrom": 1.97}, "Ti": {"number": 1.294, "median_distance_angstrom": 1.912}}, "Ti": {"O": {"number": 5.253, "median_distance_angstrom": 1.912}}}, "spectrum": {"note": "Near and below the gap it includes the defect states that so fast a quench leaves.", "photon_energy_ev": [3.3, 3.8, 4.3, 4.8, 5.3, 5.8, 6.3, 6.8, 7.3], "epsilon_2": [0.0, 0.0, 0.017, 0.769, 2.639, 4.564, 5.359, 5.341, 5.39]}, "notes_on_the_results": {"remarks": ["Cell 6 gave no elastic constants. They came out unstable, which this method's noise can cause.", "HSE06's highest filled and lowest empty levels at Γ, which may be a defect's, lie 4.23, 4.50, 4.47, 4.20 eV apart in the cells. It puts the six levels on each side of the gap 1.16 eV further apart, on average, than r²SCAN does.", "Tauc's line is fitted to the cells' mean r²SCAN spectrum of independent electrons, raised by that much, where α is 30,000 to 200,000 cm⁻¹. α first reaches 10,000 cm⁻¹ at 4.50 eV and 100,000 cm⁻¹ at 4.95 eV.", "The cells' own indices are 2.221, 2.161, 2.186, 2.220, and those cells' mean density is 4.939 g/cm³."]}, "run_times": ["melt and quench on the learned potential PET-MAD-S 1.6 (with VASP's single points, to correct its pressure), 6 runs (100 to 103 atoms): 5,278 to 10,939 s each on 4 vCPUs (AMD EPYC, Intel Xeon).", "r²SCAN+rVV10 relaxation in VASP, 6 runs (100 to 103 atoms): 1,056 to 2,836 s each on 16 vCPUs (AMD EPYC, Intel Xeon).", "r²SCAN response to a field in VASP, 4 runs (100 to 103 atoms): 2,332 to 4,743 s each on 16 vCPUs (AMD EPYC, Intel Xeon).", "r²SCAN+rVV10 force constants in VASP, 4 runs (100 to 103 atoms): 990 to 1,587 s each on 16 vCPUs (AMD EPYC).", "r²SCAN+rVV10 elastic constants in VASP, 5 runs (100 to 103 atoms): 1,366 to 3,740 s each on 16 vCPUs (AMD EPYC, Intel Xeon).", "HSE06 levels in VASP, 4 runs (100 to 103 atoms): 352 to 625 s each on 16 vCPUs (AMD EPYC, Intel Xeon).", "r²SCAN optical spectrum in VASP, 4 runs (100 to 103 atoms): 1,161 to 1,531 s each on 16 vCPUs (AMD EPYC).", "r²SCAN response to a field in VASP (again, by damped steps, as the Born charges had missed their sum rule) (103 atoms): 7,675 s on 16 vCPUs (AMD EPYC).", "r²SCAN+rVV10 elastic constants in VASP, with no result: 2,805 s on 16 vCPUs (AMD EPYC)."]}